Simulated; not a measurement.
{"formula": "La2Ni3AuSn4", "space_group": "P-4m2", "property": "Mössbauer parameters", "of": {"nucleus": "119Sn"}, "method": {"name": "r²SCAN", "program": "dft", "known_error": "In our tests its isomer shifts missed 27 measured ones by 0.12 mm/s on average, and its splittings were typically a quarter off, and too large for tin(II)."}, "notes": ["The parameters are for atoms at rest. Velocities are for the γ ray of 23.87 keV. The splitting has the sign of eQVzz, for the excited level's tabulated quadrupole moment Q of −132 mb (Stone, IAEA, INDC(NDS)-0833, 2021). A site's number counts its element's sites in the structure's order.", "The isomer shift is against CaSnO₃ or SnO₂, from the density at the nucleus by a straight line that is fitted to the measured shifts of 27 sites. How well it ranks similar crystals hasn't been tested.", "Spin–orbit coupling is left out, which can move the gradients at and beside Au and Sn. In our tests it moved some heavy elements' by next to nothing, and Bi's in Bi₂Se₃ by over half.", "Where the asymmetry is near 1, the signs and Vzz's axis say little."], "values": {"sites": {"Sn1": {"isomer_shift_mm_per_s": 1.71, "quadrupole_splitting_mm_per_s": 1.0, "Vzz_1e21_V_per_m2": -12.1, "asymmetry": 0, "Vzz_axis": "along c"}, "Sn2": {"isomer_shift_mm_per_s": 1.71, "quadrupole_splitting_mm_per_s": 1.01, "Vzz_1e21_V_per_m2": -12.2, "asymmetry": 0, "Vzz_axis": "along c"}, "Sn3": {"isomer_shift_mm_per_s": 1.72, "quadrupole_splitting_mm_per_s": 0.25, "Vzz_1e21_V_per_m2": 2.64, "asymmetry": 1.0}}, "mean_isomer_shift_mm_per_s": 1.71}, "structure": {"cell": {"a": 4.509, "c": 10.424}, "sites": [["La", "2g", 0, 0.5, 0.2475], ["Ni", "1a", 0, 0, 0], ["Ni", "2g", 0, 0.5, 0.6193], ["Au", "1b", 0.5, 0.5, 0], ["Sn", "1c", 0.5, 0.5, 0.5], ["Sn", "1d", 0, 0, 0.5], ["Sn", "2g", 0, 0.5, 0.8598]], "relaxed_in": "r²SCAN", "starting_structure": "a calculated one from the Alexandria database"}, "ground_state": {"method": "r²SCAN", "program": "dft", "energy_above_hull_meV_per_atom": 23, "magnetic_order": "none"}, "notes_on_the_results": {"notes": ["At Sn3 the asymmetry is so near 1 that the quadrupole splitting and Vzz have no sign.", "By Löwdin's projections, Sn1's valence shell holds 1.40 s and 2.92 p electrons, of which the p orbital along the axis of Vzz holds 1.10 electrons, and the two across it 0.91 each on average; Sn2's valence shell holds 1.40 s and 2.92 p electrons, of which the p orbital along the axis of Vzz holds 1.10 electrons, and the two across it 0.91 each on average; Sn3's valence shell holds 1.44 s and 3.12 p electrons, of which the p orbital along the axis of Vzz holds 1.04 electrons, and the two across it 1.04 each on average. These counts move charge from anions to cations, so they compare only between sites with like neighbours, and to about 0.03 electron. In our tests an imbalance of under 0.2 electron followed the gradient poorly. In a few test crystals an s electron was worth about +3.6 mm/s of shift, and a p electron −0.4."]}, "run_times": {"this_property": ["r²SCAN single point with electric field gradients (10 atoms, 1,960 k-points): 44 s on 16 vCPUs (AMD EPYC).", "r²SCAN single point with electric field gradients (10 atoms, 864 k-points): 67 s on 4 vCPUs (AMD EPYC).", "r²SCAN single point (10 atoms, 432 k-points): 57 s on 4 vCPUs (AMD EPYC).", "Together these used 20 vCPU-minutes."]}}